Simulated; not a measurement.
{"material": "P6₃/mmc Ti(0001) on P6/mmm TiB₂(10-11)", "family": "joints between two conductors", "design": {"substrate": "TiB2", "film": "Ti", "fit": 1}, "method": "One abrupt interface between two stoichiometric slabs in vacuum, at 0 K, with the film strained to the substrate. Each crystal was relaxed beforehand in r²SCAN+rVV10 in VASP. The learned potential PET-MAD ranked its faces and endings, and with D3 chose the arrangement, and but for a ferromagnet set the film's thinning and inner displacements and each slab's far face, which DFT holds as they are. r²SCAN+rVV10 in our DFT code (PAW, 480 eV, dipole correction) relaxed up to 6 Å on each side of the interface, and the same atoms of each slab alone, for up to three pairs of endings. The values are those of the pair with the highest work of separation less what its two cuts cost in the potential.", "check_against_measurements": {"summary": "The works were compared with published values for 30 pairs. The 6 pairs of solid elements, whose values rest on estimated surface energies, were 0.27 J/m² off (root mean square), but the 24 of a metal on a carbide, nitride or boride, mostly measured as liquid drops and then raised by 28% (the median by which the solid metals' calculated surface energies exceed their liquids' measured surface tensions), were 1.3 J/m² too high on average, and their differences hardly beat predicting none (1.15 against 1.26 J/m²). The work functions of 41 faces, nearly all of elements, were 0.31 eV off, and 0.11 eV too low on average. Works between other compounds, and the distance, are unchecked. About a fifth of the library was added after this comparison: most of its magnets, ordered alloys and semimetals, every crystal of over 24 atoms, and those with Pr, Nd or a noble gas.", "properties": {"work of separation": {"bar": "missed, with an error in a change of 1.18 J/m², against a bar of 0.45 and 1.44 for predicting no change", "least_change_taken_as_resolved": "1.45 J/m²"}, "contact potential": {"bar": "missed, with an error in a change of 0.41 eV, against a bar of 0.30 and 0.82 for predicting no change", "least_change_taken_as_resolved": "0.45 eV"}}}, "warnings": ["Nothing tests whether the two crystals would react, or whether this interface could be grown. Other faces, endings or oxygen contents can give very different values."], "substrate": {"formula": "TiB2", "space_group": "P6/mmm", "lattice_lengths_A": [3.026, 3.026, 3.219], "face": "(10-11)", "cells_in_the_ending": 1, "outer_planes_before_relaxing": "B, Ti at 0.3 Å, B at 0.7 Å, B at 2.0 Å", "bare_work_function_eV": 4.61}, "film": {"formula": "Ti", "space_group": "P6_3/mmc", "lattice_lengths_A": [2.93, 2.93, 4.638], "face": "(0001)", "cells_in_the_ending": 1, "outer_planes_before_relaxing": "Ti, Ti at 2.3 Å", "bare_work_function_eV": 4.65}, "fit": "5 cells of Ti(0001) on 3 of TiB₂(10-11), with [11-20] along [1-210], in 37.7 Å² and 79 atoms; the film is strained by +3.3% and −1.8% in the plane and −0.6% along its normal", "values": {"work_of_separation_J_per_m2": 4.91, "shortest_distance_across_A": 2.29, "contact_potential_eV": 0.03}, "standard_errors": {}, "definitions": {"work_of_separation_J_per_m2": "The energy to part the interface into two relaxed slabs, with the film still strained.", "shortest_distance_across_A": "The shortest distance between an atom of the substrate and one of the film.", "contact_potential_eV": "The film's work function less the substrate's, on the bare faces that join."}, "search": ["the learned potential PET-MAD, with D3's dispersion, relaxed 32 placings, and has a work of separation of 5.50 J/m² for this one", "TiB₂ ends, before relaxing and in one cell of its face, in B, Ti at 0.3 Å, B at 0.7 Å, B at 2.0 Å", "Ti ends, before relaxing and in one cell of its face, in Ti, Ti at 2.3 Å"], "other_endings": [], "bonding": "shortest distance across 2.29 Å (Ti–B, the film's atom first); contacts within 1.17 times their covalent radii and 0.7 Å of both atoms' shortest: Ti–B 29.2 per nm² at 2.29–2.52 Å, Ti–Ti 15.9 per nm² at 2.81–2.99 Å", "structure": {"cell_A": [[3.026, 0.0, 0.0], [-1.513, 12.453, 0.0], [0.0, 0.0, 35.84]], "symbols": "B Ti B B Ti B B Ti B B Ti B B Ti B B Ti B B Ti B B Ti B B Ti B B Ti B B Ti B B Ti B B Ti B B Ti B B Ti B B Ti B B Ti B B Ti B Ti Ti Ti Ti Ti Ti Ti Ti Ti Ti Ti Ti Ti Ti Ti Ti Ti Ti Ti Ti Ti Ti Ti Ti Ti", "substrate_atoms": 54, "positions_from_the_learned_potential_A": [[0.0, 1.77, 7.08], [1.51, 0.08, 7.38], [1.51, 2.39, 7.54], [1.51, 3.48, 9.02], [0.0, 1.69, 9.38], [-0.0, 4.04, 9.69], [1.51, 0.98, 11.06], [1.51, 3.34, 11.38], [0.0, 1.54, 11.72], [-0.0, 2.64, 13.08], [1.51, 0.84, 13.43], [1.51, 3.19, 13.77], [-0.0, 0.14, 15.13], [-0.01, 2.49, 15.48], [1.5, 0.68, 15.82], [1.49, 1.81, 17.18], [1.51, 12.4, 17.51], [-0.04, 2.38, 17.89], [1.52, 5.92, 7.08], [0.0, 4.23, 7.38], [0.0, 6.54, 7.54], [0.0, 7.63, 9.02], [1.51, 5.84, 9.38], [1.51, 8.19, 9.69], [0.0, 5.13, 11.06], [-0.0, 7.49, 11.38], [1.51, 5.69, 11.72], [1.51, 6.79, 13.08], [-0.0, 4.99, 13.42], [0.0, 7.35, 13.71], [1.51, 4.29, 15.13], [1.52, 6.65, 15.42], [-0.0, 4.85, 15.8], [0.01, 6.0, 17.16], [1.5, 4.2, 17.49], [1.53, 6.62, 17.76], [0.0, 10.07, 7.08], [1.51, 8.38, 7.38], [1.51, 10.7, 7.54], [1.51, 11.78, 9.02], [0.0, 9.99, 9.38], [-0.0, 12.34, 9.69], [1.51, 9.28, 11.06], [1.51, 11.64, 11.38], [0.0, 9.84, 11.72], [-0.0, 10.94, 13.08], [1.52, 9.15, 13.38], [1.51, 11.5, 13.76], [0.01, 8.46, 15.02], [0.01, 10.8, 15.46], [1.52, 9.02, 15.68], [1.53, 10.05, 17.13], [0.02, 8.3, 17.24], [0.02, 10.52, 17.89], [0.61, 1.43, 28.76], [2.12, 0.67, 26.61], [0.62, 1.41, 24.26], [2.62, 0.71, 21.93], [1.44, 1.65, 19.51], [0.61, 11.39, 28.76], [-0.9, 10.64, 26.61], [0.62, 11.37, 24.26], [-1.04, 10.5, 22.05], [0.15, 11.56, 20.0], [-0.9, 8.9, 28.76], [0.61, 8.15, 26.61], [-0.89, 8.88, 24.26], [0.4, 8.12, 21.86], [1.57, 9.22, 19.4], [0.61, 6.41, 28.76], [2.12, 5.66, 26.61], [0.62, 6.39, 24.26], [1.81, 5.67, 21.88], [0.06, 6.46, 19.5], [2.13, 3.92, 28.76], [0.61, 3.17, 26.61], [2.13, 3.9, 24.26], [0.9, 3.06, 22.13], [-0.16, 3.86, 19.95]], "relaxed_positions_A": [[0.0, 1.77, 7.08], [1.51, 0.08, 7.38], [1.51, 2.39, 7.54], [1.51, 3.48, 9.02], [0.0, 1.69, 9.38], [-0.0, 4.04, 9.69], [1.51, 0.98, 11.06], [1.51, 3.34, 11.38], [0.0, 1.54, 11.72], [0.0, 2.64, 13.08], [1.51, 0.84, 13.44], [1.51, 3.19, 13.77], [-0.0, 0.13, 15.14], [-0.01, 2.49, 15.49], [1.5, 0.68, 15.83], [1.49, 1.79, 17.21], [1.51, 12.39, 17.52], [-0.04, 2.37, 17.89], [1.52, 5.92, 7.08], [0.0, 4.23, 7.38], [0.0, 6.54, 7.54], [0.0, 7.63, 9.02], [1.51, 5.84, 9.38], [1.51, 8.19, 9.69], [0.0, 5.13, 11.06], [0.0, 7.49, 11.38], [1.51, 5.69, 11.72], [1.51, 6.79, 13.08], [0.0, 4.99, 13.43], [0.0, 7.34, 13.72], [1.51, 4.29, 15.13], [1.52, 6.65, 15.43], [0.0, 4.85, 15.81], [0.02, 5.98, 17.19], [1.5, 4.17, 17.49], [1.54, 6.6, 17.77], [0.0, 10.07, 7.08], [1.51, 8.38, 7.38], [1.51, 10.7, 7.54], [1.51, 11.78, 9.02], [0.0, 9.99, 9.38], [-0.0, 12.34, 9.69], [1.51, 9.28, 11.06], [1.51, 11.64, 11.38], [0.0, 9.84, 11.72], [0.0, 10.94, 13.08], [1.52, 9.15, 13.39], [1.51, 11.5, 13.76], [0.01, 8.45, 15.05], [0.01, 10.79, 15.49], [1.53, 9.0, 15.72], [1.53, 10.03, 17.17], [0.02, 8.29, 17.29], [0.02, 10.52, 17.92], [0.49, 1.45, 28.8], [2.01, 0.69, 26.64], [0.5, 1.43, 24.3], [2.56, 0.72, 21.95], [1.44, 1.67, 19.52], [0.49, 11.41, 28.8], [-1.02, 10.66, 26.64], [0.5, 11.39, 24.3], [-1.14, 10.5, 22.1], [0.12, 11.6, 20.04], [-1.02, 8.92, 28.8], [0.49, 8.17, 26.64], [-1.01, 8.9, 24.3], [0.3, 8.11, 21.86], [1.58, 9.31, 19.46], [0.49, 6.43, 28.8], [2.01, 5.68, 26.64], [0.5, 6.41, 24.3], [1.79, 5.66, 21.94], [0.08, 6.45, 19.52], [2.01, 3.94, 28.8], [0.49, 3.18, 26.64], [2.01, 3.92, 24.3], [0.84, 3.05, 22.15], [-0.13, 3.87, 19.91]], "largest_force_eV_per_A": 0.045}, "run_times": ["structure search with the learned potential PET-MAD and D3 (79 atoms): 108 s on 16 vCPUs (AMD EPYC).", "r²SCAN+rVV10 relaxation of a slab in our DFT code, 3 runs (25 to 79 atoms): 29 to 154 s each on 16 vCPUs (AMD EPYC).", "r²SCAN+rVV10 single point of a slab in our DFT code, 3 runs (25 to 79 atoms): 32 to 194 s each on 16 vCPUs (AMD EPYC)."]}